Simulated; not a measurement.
{"formula": "KCaBeCl5", "space_group": "C2/c", "property": "orbital make-up of the electronic states", "method": {"name": "r²SCAN+rVV10, with Löwdin's projections of the states", "program": "our DFT code", "known_error": "In our tests on 61 crystals, our DFT code and VASP agreed within 0.05 eV on a centre and 1 point on a share nine times in ten, but another choice of orbitals often changes a share by 10 to 60% of itself, and typically moves a centre by 0.1 eV, or by 0.3 for an early metal's d and 0.7 for a metal's p."}, "notes": ["Our DFT code projects the states on free atoms' orbitals, made orthogonal by Löwdin's method, and our own script averages over energy, so counts and shares are approximate.", "A shell's centre is the mean energy of the middle 80% of its filled states, over all its element's atoms, and its marks are the means around their 10% and 90% points. Its count includes its share of the bonds, so a formally empty shell has one too.", "Energies are from the valence-band top, and states are counted down to −17 eV. A shell may have gaps between its marks, so its centre is a mean and needn't be a level. Weight in a distant band can pull a mark far out, and the centre too.", "The shares of the highest filled and the lowest empty state are means over any states that are degenerate with them. Those within 0.3 eV can differ, since a flatter band nearby can outweigh that state.", "The rest of the states lies in shells that aren't named, such as most elements' outer s, or in no orbital, as between the atoms. At the lowest empty state it is so large that the named shells are a poor description. Most metals' empty p shells aren't projected on, so their neighbours' counts and shares take in part of that weight.", "The empty d shell of Ca is projected on for the shares, and not for the counts.", "The d shell of Ca is wide enough to take in part of the neighbours' states, so its weight in the filled states can be too high.", "The remaining notes are on the crystal's structure and ground state.", "The gap of a halide in r²SCAN+rVV10 is typically 25 to 35% too narrow, by our tests."], "structure": {"cell": {"a": 8.607, "b": 11.45, "c": 9.353, "beta": 114.03}, "sites": [["K", "4e", 0, 0.3559, 0.25], ["Ca", "4a", 0, 0, 0], ["Be", "4e", 0, 0.6871, 0.25], ["Cl", "4e", 0, 0.0977, 0.25], ["Cl", "8f", 0.1189, 0.2132, 0.6446], ["Cl", "8f", 0.1686, 0.4169, 0.9225]], "relaxed_in": "r²SCAN+rVV10", "starting_structure": "a calculated one from the Alexandria database"}, "values": {"filled_shells": {"K 3p": {"electrons_per_atom": 6.0, "centre_eV": -10.96, "lower_mark_eV": -11.0, "upper_mark_eV": -10.9}, "Cl 3p": {"electrons_per_atom": 5.6, "centre_eV": -1.1, "lower_mark_eV": -2.7, "upper_mark_eV": -0.2}}, "shares_within_0.3_eV_of_the_valence_band_top_percent": {"Cl 3p": 98, "Ca 3d": 1, "the rest": 1}, "shares_within_0.3_eV_of_the_conduction_band_bottom_percent": {"Ca 3d": 65, "Cl 3p": 2, "the rest": 33}, "shares_of_the_highest_filled_state_percent": {"Cl 3p": 99, "the rest": 1}, "shares_of_the_lowest_empty_state_percent": {"Ca 3d": 24, "Cl 3p": 1, "the rest": 75}}, "ground_state": {"method": "r²SCAN+rVV10", "program": "our DFT code", "energy_above_hull_meV_per_atom": 34, "magnetic_order": "none"}, "notes_on_the_results": {"notes": ["The highest energy at which K 3p holds most of the states is −10.88 eV, and the next band begins 7.15 eV above that."]}, "run_times": {"this_property": ["Our DFT code, r²SCAN+rVV10 single point with density of states, 2 runs (16 atoms, 48 k-points, 567-point k-mesh for the density of states): 41 to 42 s each on 16 vCPUs (Intel Xeon).", "Of these, the runs added for the analysis of the shells (methods run: r²SCAN+rVV10) used 11 vCPU-minutes.", "Of these, the runs added for the analysis of the band edges (methods run: r²SCAN+rVV10) used 11 vCPU-minutes.", "A calculation may also rest on runs that weren't added for it."]}}